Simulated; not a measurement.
{"formula": "Sr2SeF2", "space_group": "I4/mmm", "property": "Bader charges", "method": {"name": "r²SCAN, with Bader's analysis of the density", "program": "our DFT code", "known_error": "In our tests on over 100 crystals, our DFT code's and VASP's mean charges of an element differed by 0.01 e in the median, and by about 0.3 e at most, in perchlorates, where our DFT code's match a calculation with all the electrons."}, "notes": ["A Bader charge is not an oxidation state: in a salt it's usually smaller, and in an alloy it also counts how the atoms share the space.", "Our own script averages the atoms' charges, and gives any maximum of the density on a bond between two like atoms of a non-metal or metalloid to those atoms.", "The remaining notes are on the crystal's structure and ground state.", "The gap in r²SCAN is typically 20 to 30% too narrow, by our tests."], "structure": {"cell": {"a": 3.986, "c": 12.967}, "sites": [["Sr", "4e", 0, 0, 0.3611], ["Se", "2a", 0, 0, 0], ["F", "4d", 0, 0.5, 0.25]], "relaxed_in": "r²SCAN", "starting_structure": "a calculated one from the Alexandria database"}, "values": {"mean_charges_e": {"Sr": 1.62, "Se": -1.51, "F": -0.86}, "mean_basin_volumes_Å3": {"Sr": 17.6, "Se": 39.5, "F": 14.2}}, "ground_state": {"method": "r²SCAN", "program": "our DFT code", "energy_above_hull_meV_per_atom": 49, "magnetic_order": "none"}, "run_times": {"this_property": ["Our DFT code, r²SCAN single point with Bader charges (5 atoms, 400 k-points): 6 s on 4 vCPUs (AMD EPYC)."]}}